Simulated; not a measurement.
{"formula": "Mn0.25Sc0.75Pd", "space_group": "Pm-3m", "property": "random alloy", "of": {"alloy": "Mn1-xScxPd", "x": 0.75}, "method": {"name": "r²SCAN on a special quasirandom cell of 64 atoms, at 0 K and without the entropy of mixing", "program": "The DFT code, and icet 4.0 for the arrangement", "known_error": "We have no test on such alloys, and in our tests on eight alloys of two metals, the mixing energy missed the measured or fitted one by 17 meV per atom on average, and by 48 in Cu–Au."}, "notes": ["The cell's spins were started in the antiferromagnetic order that was found for MnPd. No other start was tried, so a lower state may exist, and a real alloy's spins may be disordered. The mixing energy is taken from each end member's own lowest state, which for ScPd has no moments.", "In our tests on metals, r²SCAN made strong magnets' moments 14% too large on average, and gave moments to many that have no magnetic order, which can also shift a mixing energy.", "The distances are means over each shared site's 8 nearest atoms."], "structure": {"cell": {"a": 3.249}, "sites": [[{"Mn": 0.25, "Sc": 0.75}, "1a", 0, 0, 0], ["Pd", "1b", 0.5, 0.5, 0.5]], "relaxed_in": "r²SCAN", "starting_structure": "one between the relaxed MnPd and ScPd, both begun in the structure of MnPd, which is a calculated one from the Materials Project"}, "values": {"mixing_energy_meV_per_atom": 19.2, "interaction_parameter_eV_per_shared_site": 0.205, "formation_energy_eV_per_atom": -0.798, "net_spin_moment_μB_per_atom": null, "mean_sizes_of_spin_moments_in_atomic_spheres_μB": {"Mn": 4.26}, "density_g_per_cm3": 7.45, "volume_Å3_per_atom": 17.15, "volume_above_vegards_law_percent": 0.3, "mean_nearest_neighbour_distances_Å": {"Mn–Pd": 2.82, "Sc–Pd": 2.81}}, "ground_state": {"method": "r²SCAN", "program": "dft", "energy_above_hull_meV_per_atom": 19}, "notes_on_the_results": {"notes": ["ScPd relaxes far from this structure, into space group Pm-3m, and the mixing energy and Vegard's law are taken from that form.", "The mixing energy takes the end members on the cell's own k-points, and would be 19.0 meV per atom with them on their usual meshes. In our tests on small cells of metals, the k-points left errors of up to 4 meV per atom in the mixing energy.", "The cell's net moment of 0.13 μB per atom doesn't count as a value, since it depends on how this one arrangement shares the atoms between the two directions of spin.", "The structure is the supercell's average, in MnPd's symmetry, and the atoms lie up to 0.16 Å from its sites. A learned potential took the relaxation's first steps, and DFT finished it.", "The formation energy is relative to antiferromagnetic δ-Mn (lower in r²SCAN than its usual form), hcp Sc (ferromagnetic in r²SCAN, unlike the real metal; the moments lower that metal by about 40 meV per Sc atom) and fcc Pd (ferromagnetic in r²SCAN, unlike the real metal; the moments lower that metal by about 10 meV per Pd atom)."]}, "run_times": {"this_property": ["r²SCAN single point, 9 runs (spin-polarised): from 3 s (4 atoms, 144 k-points) to 11 s (4 atoms, 1,728 k-points, light settings) on 4 vCPUs (AMD EPYC), summing to 62 s.", "r²SCAN single point (8 atoms, 864 k-points, spin-polarised, light settings): 8 s on 16 vCPUs (AMD EPYC).", "r²SCAN relaxation, 6 runs (spin-polarised): from 9 s (4 atoms, 576 k-points, 7 steps) to 28 s (4 atoms, 588 k-points, 11 steps) on 4 vCPUs (AMD EPYC), summing to 96 s.", "r²SCAN relaxation, 3 runs (4 atoms, spin-polarised, 5 steps): from 8 s (15×15×15 k-mesh) to 22 s (3,528 k-points) on 16 vCPUs (AMD EPYC), summing to 45 s.", "r²SCAN single point (2 atoms, 2,916 k-points, spin-polarised, light settings): 5 s on 4 vCPUs (AMD EPYC).", "r²SCAN single point with band energies (4 atoms, 3,528 k-points, bands at 328 k-points, spin-polarised): 10 s on 16 vCPUs (AMD EPYC).", "The learned potential PET-MAD, first guess at the structure, which DFT may not use (4 atoms): 11 s on 4 vCPUs (AMD EPYC).", "r²SCAN single point, 15 runs: from 4 s (4 atoms, 175 k-points, spin-polarised) to 50 s (4 atoms, 1,536 k-points, spin-polarised) on 4 vCPUs, summing to 2.8 min.", "r²SCAN single point (64 atoms, 96 k-points, spin-polarised): 7.8 min on 16 vCPUs (AMD EPYC).", "r²SCAN relaxation, 3 runs (4 atoms): from 6 s (504 k-points, 4 steps) to 7 s (192 k-points, 6 steps) on 4 vCPUs (AMD EPYC), summing to 19 s.", "r²SCAN relaxation, 2 runs (6 steps): 11 s (4 atoms, 2,744 k-points) and 16 min (64 atoms, 48 k-points, spin-polarised) on 16 vCPUs (AMD EPYC).", "r²SCAN single point with band energies (2 atoms, 1,372 k-points, bands at 204 k-points): 4 s on 4 vCPUs (AMD EPYC).", "The learned potential PET-OMat, relaxations of the shaken end members, with the choice of their supercell (64 atoms): 21 s on 4 vCPUs (AMD EPYC).", "icet and the learned potential PET-OMat, search for a special quasirandom structure, and its relaxation to start DFT from (64 atoms): 36 s on 4 vCPUs (AMD EPYC).", "Together these used 7.1 vCPU-hours.", "Its runs, timed or not, include those on its pure end members."]}}